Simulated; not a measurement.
{"series": "Core levels after adsorption of Hf(NMe2)4 on the close-packed faces of bare metals", "what_changes": "the metal", "about": "These values are gathered from the members' own records, and the series may have further members that aren't given here. A pair of members is compared in the methods that have both. The methods disagree on it if two put it in opposite orders, each by more than any stated margin, and it's otherwise too close to tell if one is within that margin. Signs are counted likewise. A percentage is null where the mean size is within the margin. Agreement between methods doesn't show that they're right.", "quantities": [{"quantity": "Hf 4f7/2 binding energy from the Fermi level, in eV", "methods_and_checks": ["Plane-wave PAW DFT in VASP 6.6.1, as the difference of total energies with and without a core hole, corrected on a surface for the hole's periodic images. Each functional takes the same structure, which r²SCAN+rVV10 in our DFT code relaxed, mostly from a learned potential's proposal. Each element's binding energies are tied to one measured line, so the functionals' agreement on their size shows little, and it's their changes between members that test them. The runs have a frozen core, and on our test molecules r²SCAN's 2p shifts of Al, Si, P and S were on average 6 to 7% larger than all-electron PySCF's, by up to 0.6 eV, and some metals' were off by as large a share or more. A small shift whose initial- and final-state parts nearly cancel can be off by a larger one. A member with unlike atoms of an element gives the sort that its note names. Unless the quantity names an element, that atom can be of another element from one member to the next, as the one that binds comes first. Outside metals each face has its own zero, its vacuum level, so a change of binding energy between faces includes that of their potentials, and spectra wouldn't show it as it stands. Members can differ in their site and coverage, and their own records have the known errors."], "members": [{"member": "bare Al(111)", "note": "4f7/2 of Hf in Hf(NMe2)4, bonded to 4 N, and to 2 Al of the surface; its sort is unchecked against measurements", "r²SCAN": 15.81, "RPBE": 15.67, "PBEsol": 15.54}, {"member": "bare Mo(110)", "note": "4f7/2 of Hf in Hf(NMe2)4, bonded to 4 N, and to Mo of the surface; its sort is unchecked against measurements", "r²SCAN": 15.11, "RPBE": 15.01, "PBEsol": 14.9}, {"member": "bare Ru(0001)", "note": "4f7/2 of Hf in Hf(NMe2)4, bonded to 4 N, and to Ru of the surface; its sort is unchecked against measurements", "r²SCAN": 15.11, "RPBE": 14.98, "PBEsol": 14.85}, {"member": "bare Rh(111)", "note": "4f7/2 of Hf in Hf(NMe2)4, bonded to 4 N, and to 3 Rh of the surface; its sort is unchecked against measurements", "r²SCAN": 15.17, "RPBE": 15.03, "PBEsol": 14.88}, {"member": "bare Pd(111)", "note": "4f7/2 of Hf in Hf(NMe2)4, bonded to 4 N, and to 2 Pd of the surface; its sort is unchecked against measurements", "r²SCAN": 15.17, "RPBE": 15.05, "PBEsol": 14.9}, {"member": "bare W(110)", "note": "4f7/2 of Hf in Hf(NMe2)4, bonded to 4 N; its sort is unchecked against measurements", "r²SCAN": 15.03, "RPBE": 14.94, "PBEsol": 14.83}, {"member": "bare Ir(111)", "note": "4f7/2 of Hf in Hf(NMe2)4, bonded to 4 N, and to 2 Ir of the surface; its sort is unchecked against measurements", "r²SCAN": 15.09, "RPBE": 15.01, "PBEsol": 14.87}, {"member": "bare Pt(111)", "note": "4f7/2 of Hf in Hf(NMe2)4, bonded to 4 N, and to 2 Pt of the surface; its sort is unchecked against measurements", "r²SCAN": 15.18, "RPBE": 15.07, "PBEsol": 14.92}], "agreement": {"margin": 0.1, "all methods": {"on_each_member's_sign": {"agree": 8, "disagree": 0}, "on_each_pair's_order": {"agree": 7, "disagree": 0, "too_close_to_tell": 21}}, "RPBE against r²SCAN": {"on_each_member's_sign": {"agree": 8, "disagree": 0}, "on_each_pair's_order": {"agree": 9, "disagree": 0, "too_close_to_tell": 19}, "mean_difference": -0.114, "mean_absolute_difference_as_percent_of_the_mean_size": 0.7, "mean_absolute_difference_in_changes_between_members_as_percent_of_their_mean_size": 12.5}, "PBEsol against r²SCAN": {"on_each_member's_sign": {"agree": 8, "disagree": 0}, "on_each_pair's_order": {"agree": 7, "disagree": 0, "too_close_to_tell": 21}, "mean_difference": -0.247, "mean_absolute_difference_as_percent_of_the_mean_size": 1.6, "mean_absolute_difference_in_changes_between_members_as_percent_of_their_mean_size": 17.6}}}, {"quantity": "shift from free Hf(NMe2)4's Hf bonded to 4 N, in eV", "methods_and_checks": ["Plane-wave PAW DFT in VASP 6.6.1, as the difference of total energies with and without a core hole, corrected on a surface for the hole's periodic images. Each functional takes the same structure, which r²SCAN+rVV10 in our DFT code relaxed, mostly from a learned potential's proposal. Each element's binding energies are tied to one measured line, so the functionals' agreement on their size shows little, and it's their changes between members that test them. The runs have a frozen core, and on our test molecules r²SCAN's 2p shifts of Al, Si, P and S were on average 6 to 7% larger than all-electron PySCF's, by up to 0.6 eV, and some metals' were off by as large a share or more. A small shift whose initial- and final-state parts nearly cancel can be off by a larger one. A member with unlike atoms of an element gives the sort that its note names. Unless the quantity names an element, that atom can be of another element from one member to the next, as the one that binds comes first. Outside metals each face has its own zero, its vacuum level, so a change of binding energy between faces includes that of their potentials, and spectra wouldn't show it as it stands. Members can differ in their site and coverage, and their own records have the known errors."], "members": [{"member": "bare Al(111)", "note": "4f7/2 of Hf in Hf(NMe2)4, bonded to 4 N, and to 2 Al of the surface; counted from free Hf(NMe2)4's Hf bonded to 4 N; its sort is unchecked against measurements", "r²SCAN": -0.32, "RPBE": -0.37, "PBEsol": -0.28}, {"member": "bare Mo(110)", "note": "4f7/2 of Hf in Hf(NMe2)4, bonded to 4 N, and to Mo of the surface; counted from free Hf(NMe2)4's Hf bonded to 4 N; its sort is unchecked against measurements", "r²SCAN": -0.45, "RPBE": -0.55, "PBEsol": -0.28}, {"member": "bare Ru(0001)", "note": "4f7/2 of Hf in Hf(NMe2)4, bonded to 4 N, and to Ru of the surface; counted from free Hf(NMe2)4's Hf bonded to 4 N; its sort is unchecked against measurements", "r²SCAN": -0.04, "RPBE": -0.16, "PBEsol": 0.11}, {"member": "bare Rh(111)", "note": "4f7/2 of Hf in Hf(NMe2)4, bonded to 4 N, and to 3 Rh of the surface; counted from free Hf(NMe2)4's Hf bonded to 4 N; its sort is unchecked against measurements", "r²SCAN": 0.11, "RPBE": -0.01, "PBEsol": 0.25}, {"member": "bare Pd(111)", "note": "4f7/2 of Hf in Hf(NMe2)4, bonded to 4 N, and to 2 Pd of the surface; counted from free Hf(NMe2)4's Hf bonded to 4 N; its sort is unchecked against measurements", "r²SCAN": 0.25, "RPBE": 0.12, "PBEsol": 0.38}, {"member": "bare W(110)", "note": "4f7/2 of Hf in Hf(NMe2)4, bonded to 4 N; counted from free Hf(NMe2)4's Hf bonded to 4 N; its sort is unchecked against measurements", "r²SCAN": -0.24, "RPBE": -0.39, "PBEsol": -0.17}, {"member": "bare Ir(111)", "note": "4f7/2 of Hf in Hf(NMe2)4, bonded to 4 N, and to 2 Ir of the surface; counted from free Hf(NMe2)4's Hf bonded to 4 N; its sort is unchecked against measurements", "r²SCAN": 0.46, "RPBE": 0.35, "PBEsol": 0.6}, {"member": "bare Pt(111)", "note": "4f7/2 of Hf in Hf(NMe2)4, bonded to 4 N, and to 2 Pt of the surface; counted from free Hf(NMe2)4's Hf bonded to 4 N; its sort is unchecked against measurements", "r²SCAN": 0.77, "RPBE": 0.6, "PBEsol": 0.84}], "agreement": {"margin": 0.1, "all methods": {"on_each_member's_sign": {"agree": 6, "disagree": 1, "too_close_to_tell": 1}, "on_each_pair's_order": {"agree": 26, "disagree": 0, "too_close_to_tell": 2}}, "RPBE against r²SCAN": {"on_each_member's_sign": {"agree": 6, "disagree": 0, "too_close_to_tell": 2}, "on_each_pair's_order": {"agree": 27, "disagree": 0, "too_close_to_tell": 1}, "mean_difference": -0.119, "mean_absolute_difference_as_percent_of_the_mean_size": 36.0, "mean_absolute_difference_in_changes_between_members_as_percent_of_their_mean_size": 8.2}, "PBEsol against r²SCAN": {"on_each_member's_sign": {"agree": 7, "disagree": 0, "too_close_to_tell": 1}, "on_each_pair's_order": {"agree": 26, "disagree": 0, "too_close_to_tell": 2}, "mean_difference": 0.114, "mean_absolute_difference_as_percent_of_the_mean_size": 34.5, "mean_absolute_difference_in_changes_between_members_as_percent_of_their_mean_size": 10.9}}}, {"quantity": "N 1s binding energy from the Fermi level, in eV", "methods_and_checks": ["Plane-wave PAW DFT in VASP 6.6.1, as the difference of total energies with and without a core hole, corrected on a surface for the hole's periodic images. Each functional takes the same structure, which r²SCAN+rVV10 in our DFT code relaxed, mostly from a learned potential's proposal. Each element's binding energies are tied to one measured line, so the functionals' agreement on their size shows little, and it's their changes between members that test them. The runs have a frozen core, and on our test molecules r²SCAN's 2p shifts of Al, Si, P and S were on average 6 to 7% larger than all-electron PySCF's, by up to 0.6 eV, and some metals' were off by as large a share or more. A small shift whose initial- and final-state parts nearly cancel can be off by a larger one. A member with unlike atoms of an element gives the sort that its note names. Unless the quantity names an element, that atom can be of another element from one member to the next, as the one that binds comes first. Outside metals each face has its own zero, its vacuum level, so a change of binding energy between faces includes that of their potentials, and spectra wouldn't show it as it stands. Members can differ in their site and coverage, and their own records have the known errors."], "members": [{"member": "bare Al(111)", "note": "1s of N in Hf(NMe2)4, bonded to 2 C and Hf, and to Al of the surface; its sort is unchecked against measurements", "r²SCAN": 398.75, "RPBE": 398.74, "PBEsol": 398.89}, {"member": "bare Mo(110)", "note": "1s of N in Hf(NMe2)4, bonded to 2 C and Hf, and to Mo of the surface; its sort is unchecked against measurements", "r²SCAN": 398.73, "RPBE": 398.73, "PBEsol": 398.86}, {"member": "bare Ru(0001)", "note": "1s of N in Hf(NMe2)4, bonded to 2 C and Hf, and to Ru of the surface; its sort is unchecked against measurements", "r²SCAN": 398.69, "RPBE": 398.7, "PBEsol": 398.82}, {"member": "bare Rh(111)", "note": "1s of N in Hf(NMe2)4, bonded to 2 C and Hf, and to Rh of the surface; its sort is unchecked against measurements", "r²SCAN": 398.55, "RPBE": 398.56, "PBEsol": 398.69}, {"member": "bare Pd(111)", "note": "1s of N in Hf(NMe2)4, bonded to 2 C and Hf, and to Pd of the surface; its sort is unchecked against measurements", "r²SCAN": 397.73, "RPBE": 397.77, "PBEsol": 397.93}, {"member": "bare W(110)", "note": "1s of N in Hf(NMe2)4, bonded to 2 C and Hf, and to W of the surface; its sort is unchecked against measurements", "r²SCAN": 398.7, "RPBE": 398.74, "PBEsol": 398.87}, {"member": "bare Ir(111)", "note": "1s of N in Hf(NMe2)4, bonded to 2 C and Hf, and to Ir of the surface; its sort is unchecked against measurements", "r²SCAN": 397.95, "RPBE": 398.04, "PBEsol": 398.19}, {"member": "bare Pt(111)", "note": "1s of N in Hf(NMe2)4, bonded to 2 C and Hf, and to Pt of the surface; its sort is unchecked against measurements", "r²SCAN": 397.94, "RPBE": 398.0, "PBEsol": 398.15}], "agreement": {"margin": 0.1, "all methods": {"on_each_member's_sign": {"agree": 8, "disagree": 0}, "on_each_pair's_order": {"agree": 21, "disagree": 0, "too_close_to_tell": 7}}, "RPBE against r²SCAN": {"on_each_member's_sign": {"agree": 8, "disagree": 0}, "on_each_pair's_order": {"agree": 21, "disagree": 0, "too_close_to_tell": 7}, "mean_difference": 0.03, "mean_absolute_difference_as_percent_of_the_mean_size": 0.0, "mean_absolute_difference_in_changes_between_members_as_percent_of_their_mean_size": 8.3}, "PBEsol against r²SCAN": {"on_each_member's_sign": {"agree": 8, "disagree": 0}, "on_each_pair's_order": {"agree": 21, "disagree": 0, "too_close_to_tell": 7}, "mean_difference": 0.17, "mean_absolute_difference_as_percent_of_the_mean_size": 0.0, "mean_absolute_difference_in_changes_between_members_as_percent_of_their_mean_size": 10.2}}}, {"quantity": "shift from free Hf(NMe2)4's N bonded to 2 C and Hf, in eV", "methods_and_checks": ["Plane-wave PAW DFT in VASP 6.6.1, as the difference of total energies with and without a core hole, corrected on a surface for the hole's periodic images. Each functional takes the same structure, which r²SCAN+rVV10 in our DFT code relaxed, mostly from a learned potential's proposal. Each element's binding energies are tied to one measured line, so the functionals' agreement on their size shows little, and it's their changes between members that test them. The runs have a frozen core, and on our test molecules r²SCAN's 2p shifts of Al, Si, P and S were on average 6 to 7% larger than all-electron PySCF's, by up to 0.6 eV, and some metals' were off by as large a share or more. A small shift whose initial- and final-state parts nearly cancel can be off by a larger one. A member with unlike atoms of an element gives the sort that its note names. Unless the quantity names an element, that atom can be of another element from one member to the next, as the one that binds comes first. Outside metals each face has its own zero, its vacuum level, so a change of binding energy between faces includes that of their potentials, and spectra wouldn't show it as it stands. Members can differ in their site and coverage, and their own records have the known errors."], "members": [{"member": "bare Al(111)", "note": "1s of N in Hf(NMe2)4, bonded to 2 C and Hf, and to Al of the surface; counted from free Hf(NMe2)4's N bonded to 2 C and Hf; its sort is unchecked against measurements", "r²SCAN": -0.14, "RPBE": -0.2, "PBEsol": -0.14}, {"member": "bare Mo(110)", "note": "1s of N in Hf(NMe2)4, bonded to 2 C and Hf, and to Mo of the surface; counted from free Hf(NMe2)4's N bonded to 2 C and Hf; its sort is unchecked against measurements", "r²SCAN": 0.4, "RPBE": 0.27, "PBEsol": 0.47}, {"member": "bare Ru(0001)", "note": "1s of N in Hf(NMe2)4, bonded to 2 C and Hf, and to Ru of the surface; counted from free Hf(NMe2)4's N bonded to 2 C and Hf; its sort is unchecked against measurements", "r²SCAN": 0.78, "RPBE": 0.66, "PBEsol": 0.87}, {"member": "bare Rh(111)", "note": "1s of N in Hf(NMe2)4, bonded to 2 C and Hf, and to Rh of the surface; counted from free Hf(NMe2)4's N bonded to 2 C and Hf; its sort is unchecked against measurements", "r²SCAN": 0.73, "RPBE": 0.62, "PBEsol": 0.85}, {"member": "bare Pd(111)", "note": "1s of N in Hf(NMe2)4, bonded to 2 C and Hf, and to Pd of the surface; counted from free Hf(NMe2)4's N bonded to 2 C and Hf; its sort is unchecked against measurements", "r²SCAN": 0.04, "RPBE": -0.05, "PBEsol": 0.19}, {"member": "bare W(110)", "note": "1s of N in Hf(NMe2)4, bonded to 2 C and Hf, and to W of the surface; counted from free Hf(NMe2)4's N bonded to 2 C and Hf; its sort is unchecked against measurements", "r²SCAN": 0.66, "RPBE": 0.52, "PBEsol": 0.66}, {"member": "bare Ir(111)", "note": "1s of N in Hf(NMe2)4, bonded to 2 C and Hf, and to Ir of the surface; counted from free Hf(NMe2)4's N bonded to 2 C and Hf; its sort is unchecked against measurements", "r²SCAN": 0.56, "RPBE": 0.48, "PBEsol": 0.7}, {"member": "bare Pt(111)", "note": "1s of N in Hf(NMe2)4, bonded to 2 C and Hf, and to Pt of the surface; counted from free Hf(NMe2)4's N bonded to 2 C and Hf; its sort is unchecked against measurements", "r²SCAN": 0.76, "RPBE": 0.63, "PBEsol": 0.85}], "agreement": {"margin": 0.1, "all methods": {"on_each_member's_sign": {"agree": 7, "disagree": 0, "too_close_to_tell": 1}, "on_each_pair's_order": {"agree": 22, "disagree": 0, "too_close_to_tell": 6}}, "RPBE against r²SCAN": {"on_each_member's_sign": {"agree": 7, "disagree": 0, "too_close_to_tell": 1}, "on_each_pair's_order": {"agree": 22, "disagree": 0, "too_close_to_tell": 6}, "mean_difference": -0.108, "mean_absolute_difference_as_percent_of_the_mean_size": 21.1, "mean_absolute_difference_in_changes_between_members_as_percent_of_their_mean_size": 8.4}, "PBEsol against r²SCAN": {"on_each_member's_sign": {"agree": 7, "disagree": 0, "too_close_to_tell": 1}, "on_each_pair's_order": {"agree": 22, "disagree": 0, "too_close_to_tell": 6}, "mean_difference": 0.0825, "mean_absolute_difference_as_percent_of_the_mean_size": 16.2, "mean_absolute_difference_in_changes_between_members_as_percent_of_their_mean_size": 17.1}}}, {"quantity": "C 1s binding energy from the Fermi level, in eV", "methods_and_checks": ["Plane-wave PAW DFT in VASP 6.6.1, as the difference of total energies with and without a core hole, corrected on a surface for the hole's periodic images. Each functional takes the same structure, which r²SCAN+rVV10 in our DFT code relaxed, mostly from a learned potential's proposal. Each element's binding energies are tied to one measured line, so the functionals' agreement on their size shows little, and it's their changes between members that test them. The runs have a frozen core, and on our test molecules r²SCAN's 2p shifts of Al, Si, P and S were on average 6 to 7% larger than all-electron PySCF's, by up to 0.6 eV, and some metals' were off by as large a share or more. A small shift whose initial- and final-state parts nearly cancel can be off by a larger one. A member with unlike atoms of an element gives the sort that its note names. Unless the quantity names an element, that atom can be of another element from one member to the next, as the one that binds comes first. Outside metals each face has its own zero, its vacuum level, so a change of binding energy between faces includes that of their potentials, and spectra wouldn't show it as it stands. Members can differ in their site and coverage, and their own records have the known errors."], "members": [{"member": "bare Al(111)", "note": "1s of C in Hf(NMe2)4, bonded to 3 H and N; its own record has a doubt; its sort is unchecked against measurements. With a hole in every cell the work function is under 2 eV, so the species probably draws too many electrons.", "r²SCAN": 285.82, "RPBE": 285.77, "PBEsol": 285.75}, {"member": "bare Mo(110)", "note": "1s of C in Hf(NMe2)4, bonded to 3 H and N; its own record has a doubt; its sort is unchecked against measurements. With a hole in every cell the work function is under 2 eV, so the species probably draws too many electrons.", "r²SCAN": 286.59, "RPBE": 286.46, "PBEsol": 286.43}, {"member": "bare Ru(0001)", "note": "1s of C in Hf(NMe2)4, bonded to 3 H and N; its sort is unchecked against measurements", "r²SCAN": 285.51, "RPBE": 285.44, "PBEsol": 285.37}, {"member": "bare Rh(111)", "note": "1s of C in Hf(NMe2)4, bonded to 3 H and N; its sort is unchecked against measurements", "r²SCAN": 285.41, "RPBE": 285.34, "PBEsol": 285.26}, {"member": "bare Pd(111)", "note": "1s of C in Hf(NMe2)4, bonded to 3 H and N; its sort is unchecked against measurements", "r²SCAN": 284.8, "RPBE": 284.79, "PBEsol": 284.73}, {"member": "bare W(110)", "note": "1s of C in Hf(NMe2)4, bonded to 3 H and N; its own record has a doubt; its sort is unchecked against measurements. With a hole in every cell the work function is under 2 eV, so the species probably draws too many electrons.", "r²SCAN": 286.49, "RPBE": 286.4, "PBEsol": 286.38}, {"member": "bare Ir(111)", "note": "1s of C in Hf(NMe2)4, bonded to 3 H and N; its sort is unchecked against measurements", "r²SCAN": 284.61, "RPBE": 284.64, "PBEsol": 284.6}, {"member": "bare Pt(111)", "note": "1s of C in Hf(NMe2)4, bonded to 3 H and N; its sort is unchecked against measurements", "r²SCAN": 284.58, "RPBE": 284.6, "PBEsol": 284.55}], "agreement": {"margin": 0.1, "all methods": {"on_each_member's_sign": {"agree": 8, "disagree": 0}, "on_each_pair's_order": {"agree": 25, "disagree": 0, "too_close_to_tell": 3}}, "RPBE against r²SCAN": {"on_each_member's_sign": {"agree": 8, "disagree": 0}, "on_each_pair's_order": {"agree": 25, "disagree": 0, "too_close_to_tell": 3}, "mean_difference": -0.0463, "mean_absolute_difference_as_percent_of_the_mean_size": 0.0, "mean_absolute_difference_in_changes_between_members_as_percent_of_their_mean_size": 7.0}, "PBEsol against r²SCAN": {"on_each_member's_sign": {"agree": 8, "disagree": 0}, "on_each_pair's_order": {"agree": 25, "disagree": 0, "too_close_to_tell": 3}, "mean_difference": -0.0925, "mean_absolute_difference_as_percent_of_the_mean_size": 0.0, "mean_absolute_difference_in_changes_between_members_as_percent_of_their_mean_size": 7.1}}}, {"quantity": "shift from free Hf(NMe2)4's C bonded to 3 H and N, in eV", "methods_and_checks": ["Plane-wave PAW DFT in VASP 6.6.1, as the difference of total energies with and without a core hole, corrected on a surface for the hole's periodic images. Each functional takes the same structure, which r²SCAN+rVV10 in our DFT code relaxed, mostly from a learned potential's proposal. Each element's binding energies are tied to one measured line, so the functionals' agreement on their size shows little, and it's their changes between members that test them. The runs have a frozen core, and on our test molecules r²SCAN's 2p shifts of Al, Si, P and S were on average 6 to 7% larger than all-electron PySCF's, by up to 0.6 eV, and some metals' were off by as large a share or more. A small shift whose initial- and final-state parts nearly cancel can be off by a larger one. A member with unlike atoms of an element gives the sort that its note names. Unless the quantity names an element, that atom can be of another element from one member to the next, as the one that binds comes first. Outside metals each face has its own zero, its vacuum level, so a change of binding energy between faces includes that of their potentials, and spectra wouldn't show it as it stands. Members can differ in their site and coverage, and their own records have the known errors."], "members": [{"member": "bare Al(111)", "note": "1s of C in Hf(NMe2)4, bonded to 3 H and N; counted from free Hf(NMe2)4's C bonded to 3 H and N (the mean of 8 such atoms, at 290.92 eV in r²SCAN, which lie from 290.85 to 290.98); its own record has a doubt; its sort is unchecked against measurements. With a hole in every cell the work function is under 2 eV, so the species probably draws too many electrons.", "r²SCAN": -1.02, "RPBE": -1.11, "PBEsol": -1.04}, {"member": "bare Mo(110)", "note": "1s of C in Hf(NMe2)4, bonded to 3 H and N; counted from free Hf(NMe2)4's C bonded to 3 H and N (the mean of 8 such atoms, at 290.92 eV in r²SCAN, which lie from 290.85 to 290.98); its own record has a doubt; its sort is unchecked against measurements. With a hole in every cell the work function is under 2 eV, so the species probably draws too many electrons.", "r²SCAN": 0.31, "RPBE": 0.06, "PBEsol": 0.28}, {"member": "bare Ru(0001)", "note": "1s of C in Hf(NMe2)4, bonded to 3 H and N; counted from free Hf(NMe2)4's C bonded to 3 H and N (the mean of 8 such atoms, at 290.92 eV in r²SCAN, which lie from 290.85 to 290.98); its sort is unchecked against measurements", "r²SCAN": -0.36, "RPBE": -0.53, "PBEsol": -0.34}, {"member": "bare Rh(111)", "note": "1s of C in Hf(NMe2)4, bonded to 3 H and N; counted from free Hf(NMe2)4's C bonded to 3 H and N (the mean of 8 such atoms, at 290.92 eV in r²SCAN, which lie from 290.85 to 290.98); its sort is unchecked against measurements", "r²SCAN": -0.37, "RPBE": -0.53, "PBEsol": -0.34}, {"member": "bare Pd(111)", "note": "1s of C in Hf(NMe2)4, bonded to 3 H and N; counted from free Hf(NMe2)4's C bonded to 3 H and N (the mean of 8 such atoms, at 290.92 eV in r²SCAN, which lie from 290.85 to 290.98); its sort is unchecked against measurements", "r²SCAN": -0.83, "RPBE": -0.98, "PBEsol": -0.77}, {"member": "bare W(110)", "note": "1s of C in Hf(NMe2)4, bonded to 3 H and N; counted from free Hf(NMe2)4's C bonded to 3 H and N (the mean of 8 such atoms, at 290.92 eV in r²SCAN, which lie from 290.85 to 290.98); its own record has a doubt; its sort is unchecked against measurements. With a hole in every cell the work function is under 2 eV, so the species probably draws too many electrons.", "r²SCAN": 0.49, "RPBE": 0.24, "PBEsol": 0.4}, {"member": "bare Ir(111)", "note": "1s of C in Hf(NMe2)4, bonded to 3 H and N; counted from free Hf(NMe2)4's C bonded to 3 H and N (the mean of 8 such atoms, at 290.92 eV in r²SCAN, which lie from 290.85 to 290.98); its sort is unchecked against measurements", "r²SCAN": -0.74, "RPBE": -0.85, "PBEsol": -0.65}, {"member": "bare Pt(111)", "note": "1s of C in Hf(NMe2)4, bonded to 3 H and N; counted from free Hf(NMe2)4's C bonded to 3 H and N (the mean of 8 such atoms, at 290.92 eV in r²SCAN, which lie from 290.85 to 290.98); its sort is unchecked against measurements", "r²SCAN": -0.55, "RPBE": -0.71, "PBEsol": -0.5}], "agreement": {"margin": 0.1, "all methods": {"on_each_member's_sign": {"agree": 7, "disagree": 0, "too_close_to_tell": 1}, "on_each_pair's_order": {"agree": 26, "disagree": 0, "too_close_to_tell": 2}}, "RPBE against r²SCAN": {"on_each_member's_sign": {"agree": 7, "disagree": 0, "too_close_to_tell": 1}, "on_each_pair's_order": {"agree": 26, "disagree": 0, "too_close_to_tell": 2}, "mean_difference": -0.168, "mean_absolute_difference_as_percent_of_the_mean_size": 28.7, "mean_absolute_difference_in_changes_between_members_as_percent_of_their_mean_size": 10.7}, "PBEsol against r²SCAN": {"on_each_member's_sign": {"agree": 8, "disagree": 0}, "on_each_pair's_order": {"agree": 26, "disagree": 0, "too_close_to_tell": 2}, "mean_difference": 0.0137, "mean_absolute_difference_as_percent_of_the_mean_size": 8.4, "mean_absolute_difference_in_changes_between_members_as_percent_of_their_mean_size": 11.0}}}, {"quantity": "shift from the substrate's own line, of a surface atom that the species has changed, in eV", "methods_and_checks": ["Plane-wave PAW DFT in VASP 6.6.1, as the difference of total energies with and without a core hole, corrected on a surface for the hole's periodic images. Each functional takes the same structure, which r²SCAN+rVV10 in our DFT code relaxed, mostly from a learned potential's proposal. Each element's binding energies are tied to one measured line, so the functionals' agreement on their size shows little, and it's their changes between members that test them. The runs have a frozen core, and on our test molecules r²SCAN's 2p shifts of Al, Si, P and S were on average 6 to 7% larger than all-electron PySCF's, by up to 0.6 eV, and some metals' were off by as large a share or more. A small shift whose initial- and final-state parts nearly cancel can be off by a larger one. A member with unlike atoms of an element gives the sort that its note names. Unless the quantity names an element, that atom can be of another element from one member to the next, as the one that binds comes first. Outside metals each face has its own zero, its vacuum level, so a change of binding energy between faces includes that of their potentials, and spectra wouldn't show it as it stands. Members can differ in their site and coverage, and their own records have the known errors."], "members": [{"member": "bare Al(111)", "note": "2p3/2 of surface Al bonded to 6 Al, and to N of the species; its sort is unchecked against measurements", "r²SCAN": 0.3, "RPBE": 0.33, "PBEsol": 0.31}, {"member": "bare Mo(110)", "note": "3d5/2 of surface Mo bonded to 10 Mo, and to N and Hf of the species; its sort is unchecked against measurements", "r²SCAN": -0.18, "RPBE": -0.2, "PBEsol": -0.19}, {"member": "bare Ru(0001)", "note": "3d5/2 of surface Ru bonded to 9 Ru, and to N of the species; its sort is unchecked against measurements", "r²SCAN": -0.21, "RPBE": -0.21, "PBEsol": -0.18}, {"member": "bare Rh(111)", "note": "3d5/2 of surface Rh bonded to 9 Rh, and to N and Hf of the species; its sort is unchecked against measurements", "r²SCAN": -0.03, "RPBE": -0.08, "PBEsol": -0.08}, {"member": "bare Pd(111)", "note": "3d5/2 of surface Pd bonded to 9 Pd, and to N of the species; its sort is unchecked against measurements", "r²SCAN": 0.67, "RPBE": 0.59, "PBEsol": 0.59}, {"member": "bare W(110)", "note": "4f7/2 of surface W bonded to 10 W, and to N of the species; its sort is unchecked against measurements", "r²SCAN": -0.13, "RPBE": -0.12, "PBEsol": -0.11}, {"member": "bare Ir(111)", "note": "4f7/2 of surface Ir bonded to 9 Ir, and to N of the species; its sort is unchecked against measurements", "r²SCAN": -0.12, "RPBE": -0.13, "PBEsol": -0.12}, {"member": "bare Pt(111)", "note": "4f7/2 of surface Pt bonded to 9 Pt, and to N of the species; its sort is unchecked against measurements", "r²SCAN": 0.54, "RPBE": 0.45, "PBEsol": 0.43}], "agreement": {"margin": 0.1, "all methods": {"on_each_member's_sign": {"agree": 7, "disagree": 0, "too_close_to_tell": 1}, "on_each_pair's_order": {"agree": 19, "disagree": 0, "too_close_to_tell": 9}}, "RPBE against r²SCAN": {"on_each_member's_sign": {"agree": 7, "disagree": 0, "too_close_to_tell": 1}, "on_each_pair's_order": {"agree": 20, "disagree": 0, "too_close_to_tell": 8}, "mean_difference": -0.0263, "mean_absolute_difference_as_percent_of_the_mean_size": 13.3, "mean_absolute_difference_in_changes_between_members_as_percent_of_their_mean_size": 13.0}, "PBEsol against r²SCAN": {"on_each_member's_sign": {"agree": 7, "disagree": 0, "too_close_to_tell": 1}, "on_each_pair's_order": {"agree": 19, "disagree": 0, "too_close_to_tell": 9}, "mean_difference": -0.0238, "mean_absolute_difference_as_percent_of_the_mean_size": 14.2, "mean_absolute_difference_in_changes_between_members_as_percent_of_their_mean_size": 15.0}}}]}